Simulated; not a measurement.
{"step": "NH3* + Cl* → NH2* + HCl*", "covered_by": "Cl*, 8 in the cell, or 7.2 a nm²", "face": "Mo(321)", "about": "Part of a network of reactions for the thermal atomic layer deposition of Mo on itself. The slab was cut from the crystal at rev-vdW-DF2's lattice (a = 3.149 Å), and is 8.2 Å thick, with its lowest 45% of atoms held. It has narrow (110) terraces, between close-packed steps. In rev-vdW-DF2's tests of this slab with Cl, CO and an adatom, a finer k-mesh than the energies' moved an energy of adsorption by up to 0.02 eV (0.9%), a wider cell (where the site was the same) by 0.010 eV (0.5%), and more held layers by 0.007 eV (0.4%), where the percentages are of those energies' mean size.", "method": "Plane-wave PAW DFT in our DFT code. rev-vdW-DF2 made the structures and vibrations, from starts that learned potentials proposed, and r²SCAN+rVV10, optB88-vdW and RPBE are single points on those structures. optB88-vdW is close kin to rev-vdW-DF2, so their agreement shows little. RPBE has no dispersion, so it binds large fragments too weakly, to the slab and to each other. A star marks what is adsorbed. Energies are electronic, with no zero-point energy unless they say so. PET-MAD ran with D3 dispersion. The slab is Mo66, with its lowest 30 atoms held, in a cell of 1.11 nm² by 25 Å, with a dipole correction. Its k-mesh is 2×2 shifted for structures and 3×3 for energies, which are extrapolated from a Gaussian smearing of 0.2 eV. Each energy had a search for lower electronic states. rev-vdW-DF2's also tested for a magnet, and the other methods have spin only where it found one. In a bond or a structure the slab's atoms are marked (s) and the layer's (l), and z is from the slab's highest atom under the layer alone. Atoms count as bonded within 1.22 times the sum of their covalent radii plus 0.1 Å, and hollows of different stacking aren't told apart. Wavenumbers are with the slab held still, so by the reduced mass the stretch of a bond to one of its atoms is too low, by up to about half where that atom is much the lighter. The layer is held still too, so the stretch of a heavy atom's bond to one of its light atoms can be several times too low. The layer's copies are spectators, and whatever the equation names is added to them. Every structure has that same count, which stay whole on the slab but are arranged anew, and its energy is taken against the layer alone, as its own search arranged it, which needn't be the lowest way. What is added can squeeze the spectators into the rest of a small cell, which can cost more than on a wide face at this coverage. Only a metal atom that is added, bare or in a complex, may bond to spectators, and not if one of its ligands is their like. Any other bond to one counts as another species, and so as another step. Whether such a layer would form, or last at a process's temperature, isn't tested here. Each reactant and product is at its lowest found, in a cell of its own with the whole layer.", "the_layer_alone_in_rev-vdW-DF2": {"copies_by_their_bonds": {"Cl to 2 Mo": 5, "Cl to 3 Mo": 3}}, "search": "The learned potential PET-MAD began 18 scans and 40 guesses with the bonds half made, tried tops in 64 further arrangements of the spectators, and refined the lowest. DFT tried 2 of its lowest paths, and a lower one may exist. Moves between sites, of the spectators too, are taken to be faster than the step.", "known_errors": ["Against 15 barriers of small molecules on Ru, Rh, Ir and NiAl, derived from measurements (three are those of functionals that match molecular beams, one of them RPBE), the mean absolute error was 0.41 eV (46% of the mean size) in rev-vdW-DF2, 0.50 (55%) in r²SCAN+rVV10, 0.35 (39%) in optB88-vdW and 0.16 (18%) in RPBE. On average rev-vdW-DF2 put the 7 from the gas 0.56 eV (77%) too low, the 5 splittings on the surface 0.29 eV (31%) too low and the 3 recombinations 0.28 eV (22%) too high. In rev-vdW-DF2, 29 differences between them of over 0.2 eV (0.87 on average) were 58% off, and 86% had the right sign. So rev-vdW-DF2 missed our pass mark (0.2 eV and 25%, with differences under 50% off and 85% right in sign). RPBE met it. Trends between faces are barely tested. No measured case had a halogen, a precursor or a large ligand, or was on Mo or a silicide.", "That check is of clean faces. Among spectators only two values were checked, water's binding among O on Ru and CO's barrier to burning among O on Rh (with 0.44 of a layer, against the measured 0.5), and the mean absolute error was 0.18 eV (20% of the mean size) in rev-vdW-DF2, 0.33 (37%) in r²SCAN+rVV10, 0.18 (21%) in optB88-vdW and 0.27 (30%) in RPBE. These are too few for a pass.", "A lower arrangement may exist. A fragment that is no step's reactant has seldom had such a start.", "Of 161 random states and tops on covered faces, a search twice as long from another seed found one lower by over 0.1 eV for 29 (18%), by 1.12 eV at most, and only a higher one for 25. It found one for 1 of the 2 that had none.", "In 14 random cases with no spin in the narrower cells, VASP's r²SCAN+rVV10 gave the saddles' heights over their two ends within 0.008 eV of this program's on average (1.0% of their mean size), and 0.04 eV at worst."], "outcome": "The top is a saddle that was converged on DFT's forces, with a negative curvature along its mode. DFT relaxations from its two sides gave the structures before and after it. Those could stop at 0.05 eV/Å, so either may be a shelf and no true minimum.", "top_above_the_reactants_eV": {"covered": {"rev-vdW-DF2": 1.96, "r²SCAN+rVV10": 2.06, "optB88-vdW": 2.02, "RPBE": 2.19, "range": "0.23 eV, 11% of their mean size (0.10 eV without RPBE)"}, "clean": {"r²SCAN+rVV10": 2.37, "optB88-vdW": 2.25, "RPBE": 2.36}}, "top_above_the_products_eV": {"covered": {"rev-vdW-DF2": 0.62, "r²SCAN+rVV10": 0.6, "optB88-vdW": 0.71, "RPBE": 1.07, "range": "0.47 eV, 63% of their mean size (0.11 eV without RPBE)"}, "clean": {"r²SCAN+rVV10": 0.84, "optB88-vdW": 0.75, "RPBE": 0.81}}, "reaction_energy_eV": {"covered": {"rev-vdW-DF2": 1.34, "r²SCAN+rVV10": 1.46, "optB88-vdW": 1.31, "RPBE": 1.12, "range": "0.34 eV, 26% of their mean size (0.15 eV without RPBE)", "signs": "agree"}, "clean": {"rev-vdW-DF2": 1.47, "r²SCAN+rVV10": 1.53, "optB88-vdW": 1.5, "RPBE": 1.55}}, "rise_of_the_top_from_the_clean_face_eV": {"r²SCAN+rVV10": 0.48, "optB88-vdW": 0.54, "RPBE": 0.98, "signs": "agree"}, "rates": {"about": "By transition-state theory, at kT/h over the highest in free energy of the top and the two sides, with no tunnelling, diffusion or count of equivalent paths. Where two fragments meet, a constant is per site, and is to be multiplied by both coverages. The adsorbate's atoms vibrate harmonically on a rigid slab, with imaginary modes and those under 50 cm⁻¹ raised to that, which understates the entropy of what is loosely bound. They leave out the layer's own vibrations and the entropy of its arrangements.", "°C": [200, 300, 400], "forward": {"rev-vdW-DF2_zero_point_change_to_the_top_eV": -0.14, "rev-vdW-DF2_prefactor_over_the_top_at_300_°C_per_s": "3.0e+12", "log10_rate_constant_per_s": {"rev-vdW-DF2": [-6.9, -3.5, -1.1], "r²SCAN+rVV10": [-7.9, -4.3, -1.8], "optB88-vdW": [-7.6, -4.0, -1.6], "RPBE": [-9.3, -5.5, -2.8], "range": [2.4, 2.0, 1.7], "range_without_RPBE": [1.0, 0.8, 0.7]}}, "backward": {"rev-vdW-DF2_zero_point_change_to_the_top_eV": 0.0, "rev-vdW-DF2_prefactor_over_the_top_at_300_°C_per_s": "2.2e+11", "log10_rate_constant_per_s": {"rev-vdW-DF2": [4.7, 5.8, 6.6], "r²SCAN+rVV10": [5.0, 6.1, 6.8], "optB88-vdW": [3.8, 5.1, 6.0], "RPBE": [0.0, 2.0, 3.3], "range": [5.0, 4.1, 3.5], "range_without_RPBE": [1.2, 1.0, 0.8]}}}, "in_rev-vdW-DF2": {"apart": {"NH3*": "N to 1 Mo", "Cl*": "Cl to 2 Mo", "HCl*": "it lies clear of the slab", "NH2*": "N to 2 Mo"}, "along_the_path": {"before": {"eV_against_the_top_on_the_structures_mesh": -1.2, "parting_N1–H4_Å": 1.03, "forming_H4–Cl5_Å": 2.52, "bonded": "N to 1 Mo; Cl to 2 Mo"}, "top": {"eV_against_the_top_on_the_structures_mesh": 0.0, "parting_N1–H4_Å": 1.88, "forming_H4–Cl5_Å": 1.35, "bonded": "N to 2 Mo; Cl to 1 Mo"}, "after": {"eV_against_the_top_on_the_structures_mesh": -0.2, "parting_N1–H4_Å": 4.01, "forming_H4–Cl5_Å": 1.31, "bonded": "N to 2 Mo; Cl to 1 Mo"}}, "at_the_top": {"bonds_to_the_slab_Å": {"N1–Mo(s)": [2.14, 2.25], "Cl5–Mo(s)": [2.85]}, "own_bonds_Å": {"N1–H2": 1.03, "N1–H3": 1.03, "H4–Cl5": 1.35}, "bader_charge_e": -0.48, "bader_charges_e": {"N1": -1.19, "H2": 0.36, "H3": 0.37, "H4": 0.34, "Cl5": -0.36}, "work_function_eV": {"the_layer_alone": 5.08, "with_it": 4.67}, "wavenumbers_cm-1": "81i 83 110 147 275 409 483 561 635 772 814 1500 2114 3321 3404", "to_the_nearest_spectators_Å": ["N1–Cl(l) 2.96", "H3–Cl(l) 3.00", "N1–Cl(l) 3.02"], "structure_Å": "N1 0.00 0.00 1.64; H2 0.43 0.49 2.44; H3 -0.91 -0.37 1.95; H4 0.34 -1.82 2.01; Cl5 0.31 -3.16 1.92; Mo(s) -0.70 1.37 0.00; Mo(s) 1.21 -0.46 -0.07; Mo(s) 0.31 -2.74 -0.91; Cl(l) -1.48 2.54 1.98; Cl(l) -3.62 -0.71 0.73; Cl(l) 2.98 -0.48 1.67"}}, "notes": ["HCl* is bound differently on the clean face (Cl to 2 Mo), so the two faces' values are of unlike states."], "doubts": ["Some of these results are doubtful; see the notes after them."], "notes_on_the_results": {"doubts": ["In rev-vdW-DF2 3 of 4 starts of HCl* on the clean face didn't stay as they were. The lowest of those became Cl* + H*, 2.75 eV below the given state, which may be short-lived."]}, "run_times": ["a search for a fragment's layers with the learned potential PET-MAD (84 atoms): 1,745 s on 16 vCPUs (AMD EPYC).", "anneals by molecular dynamics, and relaxations with a learned potential, and not DFT (74 atoms): 164 s on one shared H100.", "relaxations with a learned potential, and not DFT (74 atoms): 1 s on one shared H100.", "rev-vdW-DF2 relaxation of a slab in our DFT code, 5 runs (74 atoms): 88 to 120 s each on 16 vCPUs (AMD EPYC).", "rev-vdW-DF2 single point on a slab in our DFT code, with a search for lower electronic states, 3 runs (74 to 79 atoms): 23 to 435 s each on 16 vCPUs (AMD EPYC).", "a search for a fragment's poses with the learned potential PET-MAD (70 atoms): 137 s on 16 vCPUs (AMD EPYC).", "a search for a step's saddles with the learned potential PET-MAD, 2 runs (71 to 79 atoms): 1,562 to 2,771 s each on 16 vCPUs (AMD EPYC, Intel Xeon).", "a search for a fragment's poses among spectators with the learned potential PET-MAD (78 atoms): 200 s on 16 vCPUs (Intel Xeon).", "rev-vdW-DF2 search for a saddle and its ends in our DFT code, with the learned potential PET-MAD choosing the steps (79 atoms): 1,229 s on 16 vCPUs (Intel Xeon).", "r²SCAN+rVV10 single point on a slab in our DFT code, with a search for lower electronic states, 2 runs (74 to 79 atoms): 201 to 248 s each on 16 vCPUs (AMD EPYC, Intel Xeon).", "optB88-vdW single point on a slab in our DFT code, with a search for lower electronic states, 2 runs (74 to 79 atoms): 63 to 78 s each on 16 vCPUs (AMD EPYC).", "RPBE single point on a slab in our DFT code, with a search for lower electronic states, 2 runs (74 to 79 atoms): 53 to 65 s each on 16 vCPUs (AMD EPYC).", "rev-vdW-DF2 force constants of an adsorbate by finite differences in our DFT code (79 atoms): 442 s on 16 vCPUs (AMD EPYC)."]}